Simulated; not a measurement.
{"formula": "C12H11IO", "space_group": "P-1", "property": "band gap", "method": {"name": "HSE06, without phonons or spin–orbit coupling, but for the values that name the coupling", "program": "dft", "known_error": "In our tests on crystals of molecules or rare-gas atoms, HSE06's gap was 2 to 4.6 eV narrower than our G₀W₀'s and 3.8 narrower than one measured band gap, though 0.3 above one edge of absorption."}, "notes": ["HSE06's band edges were sought on its k-mesh, at points where the ground state's bands lie at or near their edges, and where its own levels pointed to a narrower gap. So a place that symmetry doesn't fix is usually taken from those bands, and is only rough.", "The change that spin–orbit coupling makes to the gap is from HSE06 made self-consistent with it.", "Coordinates of k are in the reciprocal axes of the conventional cell."], "values": {"band_gap_eV": 4.55, "gap_type": "indirect", "valence_top_at": "near k = (0.29, −0.29, 0.45)", "conduction_bottom_at": "zone-boundary point k = (0.5, 0, 0)", "least_direct_gap_eV": 4.62, "least_direct_gap_at": "near k = (0.44, −0.2, 0.2)", "band_gap_with_spin_orbit_eV": 4.5, "least_direct_gap_with_spin_orbit_eV": 4.56}, "structure": {"cell": {"a": 6.538, "b": 8.521, "c": 9.637, "alpha": 108.2, "beta": 89.8, "gamma": 95.89}, "sites": [["C", "2i", 0.0265, 0.3881, 0.1621], ["C", "2i", 0.011, 0.6753, 0.7101], ["C", "2i", 0.0549, 0.1892, 0.4655], ["C", "2i", 0.1058, 0.8242, 0.0415], ["C", "2i", 0.1171, 0.2369, 0.3451], ["C", "2i", 0.1324, 0.7697, 0.4708], ["C", "2i", 0.1849, 0.5601, 0.8681], ["C", "2i", 0.1988, 0.6349, 0.6479], ["C", "2i", 0.2607, 0.6819, 0.527], ["C", "2i", 0.2677, 0.7067, 0.9974], ["C", "2i", 0.3086, 0.5407, 0.728], ["C", "2i", 0.4562, 0.726, 0.0546], ["H", "2i", 0.0789, 0.8659, 0.1588], ["H", "2i", 0.1517, 0.4894, 0.1854], ["H", "2i", 0.1519, 0.1198, 0.5102], ["H", "2i", 0.1494, 0.9353, 0.0082], ["H", "2i", 0.1807, 0.8087, 0.3777], ["H", "2i", 0.1685, 0.446, 0.8981], ["H", "2i", 0.2613, 0.2035, 0.2938], ["H", "2i", 0.3024, 0.4094, 0.6632], ["H", "2i", 0.4073, 0.6525, 0.4777], ["H", "2i", 0.4288, 0.358, 0.9873], ["H", "2i", 0.4708, 0.588, 0.7522], ["O", "2i", 0.08, 0.2653, 0.0317], ["I", "2i", 0.4282, 0.067, 0.7719]], "relaxed_in": "r²SCAN+rVV10", "starting_structure": "a measured one from the Crystallography Open Database"}, "ground_state": {"method": "r²SCAN+rVV10", "program": "dft", "energy_above_hull_meV_per_atom": 206, "band_gap_eV": 3.74, "band_gap_with_spin_orbit_eV": 3.69, "magnetic_order": "none"}, "notes_on_the_results": {"notes": ["The remaining notes are on the crystal's structure and ground state.", "Its volume ends 7% smaller than in the measured structure from which it began. The calculation leaves out thermal and zero-point expansion."]}, "run_times": {"this_property": ["HSE06 single point with band energies, 2 runs (50 atoms): 33 s (8 k-points, bands at 2 k-points) and 66 s (12 k-points, bands at 8 k-points) on 16 vCPUs (Intel Xeon).", "HSE06+SOC single point with band energies (50 atoms, 8 k-points, bands at 2 k-points): 1.9 min on 32 vCPUs (Intel Xeon).", "Together these used 86 vCPU-minutes."]}}